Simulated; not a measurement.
{"formula": "NaUP3O11", "space_group": "P2_1/c", "property": "orbital make-up of the electronic states", "method": {"name": "r²SCAN, with Löwdin's projections of the states", "program": "our DFT code", "known_error": "In our tests on 61 crystals, our DFT code and VASP agreed within 0.05 eV on a centre and 1 point on a share nine times in ten, but another choice of orbitals often changes a share by 10 to 60% of itself, and typically moves a centre by 0.1 eV, or by 0.3 for an early metal's d and 0.7 for a metal's p."}, "notes": ["Our DFT code projects the states on free atoms' orbitals, made orthogonal by Löwdin's method, and our own script averages over energy, so counts and shares are approximate.", "A shell's centre is the mean energy of the middle 80% of its filled states, over all its element's atoms, and its marks are the means around their 10% and 90% points. Its count includes its share of the bonds, so a formally empty shell has one too.", "Energies are from the valence-band top, and states are counted down to −12 eV. A shell may have gaps between its marks, so its centre is a mean and needn't be a level. Weight in a distant band can pull a mark far out, and the centre too.", "In reality the 5f states of U are much changed by spin–orbit coupling and by correlation, which are left out, so their figures are only a rough guide.", "The shares of the highest filled and the lowest empty state are means over any states that are degenerate with them. Those within 0.3 eV can differ, since a flatter band nearby can outweigh that state.", "The rest of the states lies in shells that aren't named, such as most elements' outer s, or in no orbital, as between the atoms. Most metals' empty p shells aren't projected on, so their neighbours' counts and shares take in part of that weight.", "The d shell of U is wide enough to take in part of the neighbours' states, so its weight in the filled states can be too high.", "The remaining notes are on the crystal's structure and ground state.", "Where empty 5f levels set the gap, that in r²SCAN can be far narrower than a hybrid functional's, and we haven't tested it against measurement.", "With spin–orbit coupling a gap in r²SCAN is usually too narrow, so it needn't be nearer the real one than the gap without."], "caution": "Some of these results are doubtful; see the notes after them.", "structure": {"cell": {"a": 7.068, "b": 13.495, "c": 9.758, "beta": 105.23}, "sites": [["Na", "4e", 0.2506, 0.0208, 0.0662], ["U", "4e", 0.3803, 0.152, 0.7538], ["P", "4e", 0.0234, 0.6678, 0.3077], ["P", "4e", 0.1594, 0.6281, 0.841], ["P", "4e", 0.3109, 0.6141, 0.1542], ["O", "4e", 0.0494, 0.0956, 0.705], ["O", "4e", 0.0478, 0.587, 0.4124], ["O", "4e", 0.0965, 0.6352, 0.1718], ["O", "4e", 0.1763, 0.2103, 0.2512], ["O", "4e", 0.1725, 0.7439, 0.8752], ["O", "4e", 0.2615, 0.5815, 0.9921], ["O", "4e", 0.2851, 0.6029, 0.7442], ["O", "4e", 0.3493, 0.1703, 0.5705], ["O", "4e", 0.4021, 0.5265, 0.2397], ["O", "4e", 0.4178, 0.1228, 0.9382], ["O", "4e", 0.4225, 0.7085, 0.1784]], "relaxed_in": "r²SCAN", "starting_structure": "a calculated one from the Materials Project"}, "values": {"filled_shells": {"U 6d": {"electrons_per_atom": 1.7, "centre_eV": -3.28, "lower_mark_eV": -5.8, "upper_mark_eV": -1.8}, "U 5f": {"electrons_per_atom": 2.6, "centre_eV": -1.38, "lower_mark_eV": -3.7, "upper_mark_eV": -0.1}, "P 3p": {"electrons_per_atom": 1.1, "centre_eV": -5.71, "lower_mark_eV": -10.0, "upper_mark_eV": -1.9}, "O 2p": {"electrons_per_atom": 4.8, "centre_eV": -2.71, "lower_mark_eV": -6.9, "upper_mark_eV": -0.6}}, "shares_within_0.3_eV_of_the_valence_band_top_percent": {"O 2p": 66, "U 5f": 26, "P 3p": 1, "the rest": 8}, "shares_within_0.3_eV_of_the_conduction_band_bottom_percent": {"U 5f": 94, "O 2p": 4, "U 6d": 1, "the rest": 1}, "shares_of_the_highest_filled_state_percent": {"O 2p": 61, "U 5f": 29, "P 3p": 1, "the rest": 9}, "shares_of_the_lowest_empty_state_percent": {"U 5f": 98, "O 2p": 1, "the rest": 1}}, "ground_state": {"method": "r²SCAN", "program": "our DFT code", "energy_above_hull_meV_per_atom": 0, "magnetic_order": "none"}, "notes_on_the_results": {"notes": ["What a shell has below the lowest energy that is counted, as in the 2s bands of N, O and F, is left out, so its count can be short. That limit may run through a band here, so the marks and centres of P 3p may depend on it.", "The remaining notes are on the crystal's structure and ground state.", "The ground state's band edges weren't searched for again with spin–orbit coupling, so its gap with that may be too wide."]}, "run_times": {"this_property": ["Our DFT code, r²SCAN single point with density of states (64 atoms, 36 k-points, 240-point k-mesh for the density of states): 6.8 min on 16 vCPUs (Intel Xeon)."]}}